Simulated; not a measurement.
{"formula": "CH3NdO7S", "space_group": "P4_3", "property": "electric field gradients and quadrupole couplings", "method": {"name": "r²SCAN+rVV10", "program": "our DFT code", "known_error": "In our tests on 74 crystals, 83 quadrupole couplings of various elements lay typically 10% from the measured ones, and within 25% four times in five, though small ones can be far off."}, "notes": ["The gradients are for atoms at rest. Vzz is the tensor's principal value of largest size. A coupling is the size of eQVzz/h, for the isotope's tabulated quadrupole moment Q (Stone, IAEA, INDC(NDS)-0833, 2021). A site's number counts its element's sites in the structure's order.", "Our tests had no ²H. Where water or a CH₃, NH₃ or NH₄ group turns, a measured coupling is an average, and can be far smaller.", "Any hyperfine field from the 4f moments of Nd is left out.", "The remaining notes are on the crystal's structure and ground state.", "Nd is calculated as trivalent, with its 4f electrons held in the core, so their moment and levels are left out. Its PAW file is pslibrary's, regenerated with an added f projector that was set by agreement with VASP.", "The gap in r²SCAN+rVV10 is usually too narrow, but the 4f levels that are left out, above all Pr's and Tb's, can really lie inside a wide gap, and make the real one narrower still."], "values": {"sites": {"Nd": {"Vzz_1e21_V_per_m2": null}, "H1": {"Vzz_1e21_V_per_m2": 2.58, "asymmetry": 0.04, "isotope": "2H", "quadrupole_coupling_size_MHz": 0.178, "highest_NQR_line_MHz": 0.135}, "H2": {"Vzz_1e21_V_per_m2": 3.87, "asymmetry": 0.1, "isotope": "2H", "quadrupole_coupling_size_MHz": 0.267, "highest_NQR_line_MHz": 0.207}, "H3": {"Vzz_1e21_V_per_m2": 3.44, "asymmetry": 0.13, "isotope": "2H", "quadrupole_coupling_size_MHz": 0.238, "highest_NQR_line_MHz": 0.186}, "C": {"Vzz_1e21_V_per_m2": 4.49, "asymmetry": 0.56}, "S": {"Vzz_1e21_V_per_m2": 0.85, "asymmetry": 0.69, "isotope": "33S", "quadrupole_coupling_size_MHz": 1.43, "highest_NQR_line_MHz": 0.769}, "O1": {"Vzz_1e21_V_per_m2": -10.3, "asymmetry": 0.76, "Vzz_axis": "at 89° to its shortest bond (to C)", "isotope": "17O", "quadrupole_coupling_size_MHz": 6.35, "highest_NQR_line_MHz": 1.75}, "O2": {"Vzz_1e21_V_per_m2": 13.3, "asymmetry": 0.09, "Vzz_axis": "towards a neighbouring S", "isotope": "17O", "quadrupole_coupling_size_MHz": 8.22, "highest_NQR_line_MHz": 2.46}, "O3": {"Vzz_1e21_V_per_m2": 13.7, "asymmetry": 0.06, "Vzz_axis": "towards a neighbouring S", "isotope": "17O", "quadrupole_coupling_size_MHz": 8.45, "highest_NQR_line_MHz": 2.53}, "O4": {"Vzz_1e21_V_per_m2": -10.6, "asymmetry": 0.63, "Vzz_axis": "at 89° to its shortest bond (to C)", "isotope": "17O", "quadrupole_coupling_size_MHz": 6.55, "highest_NQR_line_MHz": 1.84}, "O5": {"Vzz_1e21_V_per_m2": 13.4, "asymmetry": 0.15, "Vzz_axis": "towards a neighbouring S", "isotope": "17O", "quadrupole_coupling_size_MHz": 8.32, "highest_NQR_line_MHz": 2.49}, "O6": {"Vzz_1e21_V_per_m2": -13.4, "asymmetry": 0.77, "Vzz_axis": "at 87° to the line to its nearest atom, an H", "isotope": "17O", "quadrupole_coupling_size_MHz": 8.3, "highest_NQR_line_MHz": 2.28}, "O7": {"Vzz_1e21_V_per_m2": 13.6, "asymmetry": 0.25, "Vzz_axis": "towards a neighbouring S", "isotope": "17O", "quadrupole_coupling_size_MHz": 8.44, "highest_NQR_line_MHz": 2.5}}}, "structure": {"cell": {"a": 6.879, "c": 11.581}, "sites": [["Nd", "4a", 0.1106, 0.3566, 0], ["H", "4a", 0.0077, 0.8401, 0.9567], ["H", "4a", 0.1697, 0.5958, 0.7742], ["H", "4a", 0.373, 0.5369, 0.82], ["C", "4a", 0.0954, 0.8476, 0.0356], ["S", "4a", 0.2538, 0.3852, 0.3105], ["O", "4a", 0.0126, 0.8533, 0.3235], ["O", "4a", 0.1316, 0.3338, 0.2105], ["O", "4a", 0.1337, 0.4645, 0.4037], ["O", "4a", 0.1403, 0.6938, 0.0875], ["O", "4a", 0.2087, 0.6485, 0.6033], ["O", "4a", 0.2393, 0.5631, 0.8446], ["O", "4a", 0.3989, 0.5353, 0.2762]], "relaxed_in": "r²SCAN+rVV10", "starting_structure": "a measured one from the Crystallography Open Database"}, "ground_state": {"method": "r²SCAN+rVV10", "program": "our DFT code", "energy_above_hull_meV_per_atom": 34, "magnetic_order_without_4f_moments": "none"}, "notes_on_the_results": {"notes": ["In 10²¹ V/m², Vzz comes out as −9.84 (asymmetry 0.77) at Nd. That isn't given as a value, since the 4f electrons are frozen as a round shell, which leaves out their own gradient.", "By Löwdin's projections, O3's p orbital along the axis of Vzz holds 1.45 electrons, and the two across it 1.79 each on average; O5's p orbital along the axis of Vzz holds 1.44 electrons, and the two across it 1.78 each on average; O7's p orbital along the axis of Vzz holds 1.44 electrons, and the two across it 1.78 each on average. These counts move charge from anions to cations, so they compare only between sites with like neighbours, and to about 0.03 electron. In our tests such counts followed large changes of a gradient, but not always those of about 10%."]}, "run_times": {"this_property": ["Our DFT code, r²SCAN+rVV10 single point with electric field gradients (52 atoms, 72 k-points): 29 s on 16 vCPUs (AMD EPYC).", "Our DFT code, r²SCAN+rVV10 single point (52 atoms, 72 k-points): 45 s on 16 vCPUs (AMD EPYC).", "Together these used 20 vCPU-minutes."]}}